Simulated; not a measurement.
{"formula": "Ni6ZnB2", "space_group": "Immm", "property": "plasma frequency and Fermi velocity", "method": {"name": "r²SCAN", "program": "The DFT code and BoltzTraP2 26.3.1", "known_error": "In our tests on 28 metals, its plasma frequencies missed the measured ones by 13% in the median and were mostly too high, most of all in the magnets Fe and FeSn, at 1.7 and 2.6 times the measured."}, "notes": ["BoltzTraP2 interpolated the bands from 1530 irreducible k-points. The sums over the Fermi surface are at 300 K, without spin–orbit coupling. The plasma frequency is Drude's, unscreened. All electrons are taken to have one mean free path λ, which isn't calculated. Correlations that make electrons heavier are left out."], "structure": {"cell": {"a": 6.635, "b": 6.911, "c": 7.483}, "sites": [["Ni", "8l", 0, 0.2141, 0.241], ["Ni", "8m", 0.3034, 0, 0.3224], ["Ni", "8n", 0.2942, 0.1914, 0], ["Zn", "2a", 0, 0, 0], ["Zn", "2c", 0.5, 0.5, 0], ["B", "4g", 0, 0.3501, 0], ["B", "4j", 0.5, 0, 0.1207]], "relaxed_in": "r²SCAN", "starting_structure": "a calculated one from the Alexandria database"}, "values": {"plasma_frequency_eV": 2.74, "rms_fermi_velocity_1e5_m_per_s": 2.41, "resistivity_times_mean_free_path_1e-16_ohm_m2": 17.3, "lowest_plasma_frequency_eV": 2.43, "highest_plasma_frequency_eV": 3.1, "resistivity_times_mean_free_path_along_best_axis_1e-16_ohm_m2": 15.0, "resistivity_times_mean_free_path_along_worst_axis_1e-16_ohm_m2": 19.7}, "ground_state": {"method": "r²SCAN", "program": "dft", "energy_above_hull_meV_per_atom": 59, "magnetic_order": "none"}, "notes_on_the_results": {"notes": ["The plasma frequency is 3.10 eV along a, 2.64 along b and 2.43 along c, with a root mean square of 2.74. On their own k-mesh, these sums have 0.47 states per eV and atom at the Fermi level.", "The resistivity times λ is 15.0 × 10⁻¹⁶ Ω m² along a, 17.7 along b and 19.7 along c, with a harmonic mean of 17.3."]}, "run_times": {"this_property": ["r²SCAN single point with band energies, 9 runs (18 atoms, 256 k-points): from 10 s (bands at 89 k-points) to 62 s (bands at 512 k-points) on 16 vCPUs, summing to 6.0 min.", "BoltzTraP2, band interpolation and Boltzmann transport, 4 runs (18 atoms, 10 bands): from 6 s (216 irreducible k-points) to 21 s (1,530 irreducible k-points) on 4 vCPUs (AMD EPYC), summing to 42 s.", "Together these used 1.7 vCPU-hours."]}}